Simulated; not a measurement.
{"formula": "Na2SrOsO6", "space_group": "P2_1/c", "property": "refractive index and optical absorption", "method": {"name": "r²SCAN by independent particles, moved to HSE06's gap, without excitons, local fields, phonons or spin–orbit coupling", "program": "dft", "known_error": "In our tests on 54 crystals with direct gaps over 1.2 eV, it missed the refractive index measured below the gap by 3% on average, while Abbe numbers were about a quarter too high, and absorption near the edge was often only half the measured."}, "notes": ["If p, d or f levels of Os form a band edge, spin–orbit coupling mixes them, which can brighten a weak or forbidden transition, though not one that parity forbids.", "The onsets share the error of HSE06's gap. In our tests on 13 compounds of Ru, Rh or Os without moments, to which it gave under 2.3 eV, HSE06's gap was always wider than the measured one, by 0.35 eV on average.", "The remaining notes are on the crystal's structure and ground state.", "The gap in r²SCAN is typically 20 to 30% too narrow, by our tests."], "caution": "Some of these results are doubtful; see the notes after them.", "values": {"refractive_index_at_long_wavelengths": 2.38, "electronic_permittivity": 5.67, "refractive_index_at_589_nm": 2.73, "refractive_index_at_589_nm_by_polarisation": {"at 16° from c": 2.68, "along b": 2.73, "at 50° from a": 2.78}, "birefringence_at_long_wavelengths": 0.05, "birefringence_at_589_nm": 0.101, "abbe_number": null, "onset_of_direct_absorption_at_1_per_μm_eV": 2.51, "onset_above_band_gap_eV": 0.38, "onset_of_direct_absorption_at_10_per_μm_eV": 2.75, "direct_absorption_at_589_nm_per_μm": 0, "efficiency_of_an_ideal_solar_cell_0.5_μm_thick_by_direct_absorption_percent": 10.6}, "structure": {"cell": {"a": 5.593, "b": 5.93, "c": 9.835, "beta": 124.3}, "sites": [["Na", "4e", 0.2264, 0.0468, 0.7343], ["Sr", "2a", 0, 0, 0], ["Os", "2d", 0.5, 0, 0.5], ["O", "4e", 0.1834, 0.1567, 0.4608], ["O", "4e", 0.2765, 0.7407, 0.42], ["O", "4e", 0.3994, 0.0712, 0.2904]], "relaxed_in": "r²SCAN", "starting_structure": "a calculated one from the Alexandria database"}, "ground_state": {"method": "r²SCAN", "program": "dft", "energy_above_hull_meV_per_atom": 24, "magnetic_order": "none"}, "notes_on_the_results": {"notes": ["Every transition is moved up by 0.88 eV, which makes the least direct gap 2.33 eV, as in HSE06. The band gap in HSE06 is 2.13 eV, and without phonons nothing is absorbed between the two.", "The transition across r²SCAN's least direct gap, at Γ, is forbidden or nearly so: its Kane energy 2|p|²/m is under 0.01 eV. The first transition at that point whose mean Kane energy is 1 eV or more lies 0.57 eV higher.", "The polarisations' onsets lie close together: their spread, from where one reaches 1 per μm to where all do, is 0.03 eV.", "Up to 9 eV, the mean ε₂, smoothed by 0.1 eV, has peaks of 13 at 3.6 eV and 3.0 at 5.3 eV.", "The mean index rises by 0.5419 from 656 to 486 nm, for an Abbe number of 3.2, which doesn't count, since the crystal absorbs at or near those wavelengths.", "Sunlight (AM1.5G) offers 11.9 mA/cm² above the band gap of 2.13 eV, of which a film 500 nm thick on a mirror, with no reflection at its front, absorbs 6.4 by direct transitions. With only the radiative loss of a perfect absorber with that gap, a film's efficiency would be 10.6%.", "Spin–orbit coupling, which is left out, narrows the least direct gap by 0.08 eV, and may move the onsets by as much."]}, "run_times": {"this_property": ["HSE06 single point with band energies (20 atoms, 60 k-points, bands at 8 k-points): 82 s on 16 vCPUs (Intel Xeon).", "r²SCAN single point with independent-particle optics (20 atoms, 72 k-points, 36-point k-mesh for the optics, 159 bands, k·p interpolation between the k-points): 82 s on 4 vCPUs (Intel Xeon).", "r²SCAN single point with independent-particle optics (20 atoms, 72 k-points, 1 k-point for the optics, 46 empty bands): 43 s on 4 vCPUs (Intel Xeon).", "Together these used 30 vCPU-minutes."]}}